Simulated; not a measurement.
{"formula": "Li2MgPdO4", "space_group": "P2/m", "property": "effective masses", "method": {"name": "r²SCAN without spin–orbit coupling or phonons, as the bare bands' conductivity masses, averaged over each edge's carriers at 300 K", "program": "The DFT code and BoltzTraP2 26.3.1", "known_error": "We have no test on the edges of a gap that may lie between d levels, whose masses depend strongly on the functional."}, "notes": ["A carrier's mass is the harmonic mean over directions.", "The distance to the next band is the least at one k-point, among the states within 0.1 eV of the edge.", "Coordinates of k are in the reciprocal axes of the conventional cell.", "The remaining notes are on the crystal's structure and ground state.", "In our tests on compounds of Rh, Ir, Pd, Pt or Au with oxygen or a halogen, the gap in r²SCAN was typically 30 to 50% narrower than HSE06's, which may itself be too wide."], "caution": "Some of these results are doubtful; see the notes after them.", "values": {"electron_mass_mₑ": 1.4, "electron_masses_by_direction_mₑ": {"along b": 1.1, "at 5° from c": 1.4, "at 5° from the normal to the bc plane": 2.0}, "electron_density_of_states_mass_mₑ": 3.5, "effective_density_of_conduction_states_at_300_K_per_cm3": 1.6e+20, "conduction_bottom_at": "near k = (0.25, 0.29, 0.26)", "distance_to_the_next_conduction_band_eV": 1.08, "hole_mass_mₑ": 2.2, "hole_masses_by_direction_mₑ": {"at 18° from the normal to the ab plane": 1.2, "at 18° from a": 2.3, "along b": 9.5}, "hole_density_of_states_mass_mₑ": 2.9, "effective_density_of_valence_states_at_300_K_per_cm3": 1.2e+20, "valence_top_at": "zone-boundary point k = (0.5, 0, −0.5)", "distance_to_the_next_valence_band_eV": 0.15}, "structure": {"cell": {"a": 5.088, "b": 2.982, "c": 5.101, "beta": 108.72}, "sites": [["Li", "1a", 0, 0, 0], ["Li", "1f", 0, 0.5, 0.5], ["Mg", "1e", 0.5, 0.5, 0], ["Pd", "1g", 0.5, 0, 0.5], ["O", "2m", 0.2654, 0, 0.7551], ["O", "2n", 0.2715, 0.5, 0.2705]], "relaxed_in": "r²SCAN", "starting_structure": "a calculated one from the Alexandria database"}, "ground_state": {"method": "r²SCAN", "program": "dft", "energy_above_hull_meV_per_atom": 30, "magnetic_order": "none"}, "notes_on_the_results": {"notes": ["The gap of these bands, 1.14 eV, is well under HSE06's with spin–orbit coupling, 2.54, so their edges may be other states than the real ones, or have other shapes."]}, "run_times": {"this_property": ["r²SCAN single point with band energies, 6 runs (8 atoms, 120 k-points): from 6 s (bands at 1 k-point) to 18 s (bands at 320 k-points) on 4 vCPUs (Intel Xeon), summing to 73 s.", "BoltzTraP2, band interpolation and Boltzmann transport (8 atoms, 3 bands, 695 irreducible k-points): 11 s on 4 vCPUs (AMD EPYC).", "Together these used 5.6 vCPU-minutes."]}}